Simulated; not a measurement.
{"material": "amorphous As₄₄Se₅₆", "nominal_atomic_percent": {"As": 44.0, "Se": 56.0}, "how_its_cells_were_made": "A learned potential (a NEP) cooled 6 melts of about 100 atoms (starting temperature 1200 K) at 0.7 K/ps, under 0.3 GPa, and another, PET-MAD, annealed them. VASP, in r²SCAN+rVV10 without spin, then relaxed each glass's atoms and volume at 0 K. The melts were cooled under a load, which was chosen to bring six trial glasses near their measured densities. So fast a quench leaves more disorder than a real glass has, and the composition may really crystallise or unmix.", "cell": "Number 1 of 6. One cell's values scatter about the glass's.", "atoms_in_the_cell": {"As": 44, "Se": 56}, "structure": {"method": "A learned potential's quench, last relaxed in r²SCAN+rVV10 by our DFT code.", "cubic_cell_side_angstrom": 14.361, "positions_angstrom": {"As": [[1.66, 8.82, 6.14], [4.43, 10.64, 0.15], [4.85, 7.62, 7.04], [6.35, 3.06, 4.54], [12.9, 7.85, 4.27], [4.96, 2.34, 7.93], [6.3, 7.79, 0.59], [3.18, 6.45, 13.37], [1.42, 0.43, 0.8], [3.03, 5.51, 2.53], [1.14, 4.14, 1.61], [1.39, 2.73, 3.64], [2.39, 2.67, 9.01], [12.46, 13.25, 13.7], [8.67, 12.41, 10.17], [7.13, 13.3, 4.3], [11.55, 13.08, 2.86], [8.26, 8.83, 11.12], [11.06, 7.23, 12.41], [4.48, 13.82, 1.29], [4.97, 11.8, 6.81], [7.77, 7.75, 4.82], [10.32, 5.52, 2.73], [2.14, 5.95, 9.56], [4.83, 4.48, 1.16], [5.9, 4.63, 7.64], [4.78, 13.94, 9.73], [0.75, 12.08, 11.25], [14.19, 5.1, 10.38], [14.32, 7.68, 13.08], [13.5, 6.5, 6.31], [10.87, 13.4, 9.56], [8.88, 2.0, 2.7], [14.12, 11.36, 8.14], [9.32, 1.9, 11.52], [12.73, 13.22, 6.41], [9.63, 9.21, 13.15], [6.71, 12.97, 12.96], [13.77, 2.58, 6.78], [11.8, 2.82, 0.74], [8.7, 11.36, 4.18], [7.38, 1.63, 8.57], [5.76, 10.63, 8.94], [10.47, 7.49, 7.33]], "Se": [[9.75, 11.66, 2.04], [10.48, 3.99, 11.7], [0.08, 5.29, 12.79], [0.93, 8.22, 3.91], [14.24, 0.5, 13.27], [5.3, 5.07, 5.38], [12.9, 8.21, 11.18], [2.34, 2.58, 0.16], [10.07, 8.43, 5.11], [7.07, 2.51, 10.77], [13.25, 12.2, 1.35], [0.99, 10.14, 9.85], [10.42, 3.38, 3.95], [3.08, 0.8, 10.82], [4.91, 1.51, 5.73], [4.94, 2.57, 2.6], [13.94, 3.9, 4.7], [0.21, 13.44, 9.29], [12.4, 1.01, 5.43], [4.48, 11.69, 10.66], [12.44, 11.66, 4.62], [0.08, 0.88, 2.74], [3.49, 13.39, 7.77], [1.98, 4.7, 7.55], [2.15, 8.3, 12.17], [1.39, 1.33, 6.88], [8.65, 7.47, 0.15], [10.56, 12.68, 7.31], [2.86, 7.49, 1.18], [7.09, 12.91, 6.71], [12.63, 6.24, 2.48], [9.55, 6.86, 10.56], [12.16, 2.6, 12.67], [9.1, 12.95, 12.49], [3.66, 12.77, 13.62], [12.66, 8.46, 7.58], [4.16, 8.81, 8.99], [5.53, 6.88, 12.86], [1.32, 11.21, 6.24], [9.03, 0.43, 4.58], [7.11, 8.44, 7.04], [11.45, 5.32, 6.79], [12.97, 11.44, 12.2], [3.58, 4.41, 10.57], [6.79, 10.76, 13.92], [7.09, 9.68, 3.52], [10.25, 0.97, 0.92], [10.18, 4.6, 0.51], [0.21, 2.79, 10.24], [4.57, 11.64, 2.36], [6.75, 0.0, 0.57], [6.53, 5.88, 2.12], [8.08, 3.57, 7.27], [10.21, 1.37, 9.32], [9.71, 10.25, 9.8], [3.88, 8.91, 5.21]]}}, "density": {"method": "The volume that VASP's r²SCAN+rVV10 gave after the learned potential's quench.", "known_error": "It was about 4% under the measured density in 32 chalcogenide glasses and films.", "g_per_cm3": 4.33}, "thermal_conductivity": {"method": "Calculated by the harmonic theory of Allen and Feldman, in r²SCAN+rVV10 without spin, by our plane-wave PAW DFT code. That relaxed the cell's atoms again at its volume, to 0.003 eV/Å, and found its force constants by perturbation theory, at 300 eV and Γ. They were interpolated to 4×4×4 wavevectors. The long-ranged forces of the Born charges are left out in this cell, where the filled and empty levels at that k-point, which may be a defect's, lie within 0.5 eV, and the levels there are smeared by 0.05 eV. A mode's diffusivity sums its couplings to the others by the heat flux, and we gave that sum's delta function a Gaussian's standard deviation of 0.39 meV, which is four spacings of the lower half of the modes. The modes have Bose–Einstein statistics, and the structure is frozen at every temperature. Anharmonicity, the long free paths of sound waves, any electrons' heat and a film's interfaces are left out.", "known_error": "It usually reads low, and it failed its check on changes. For about 35 chalcogenide glasses and films at room temperature, it gave a median of about 0.75 of the measured value, and 0.6 to 1.15 for eight in ten. Most bulk selenides read about 0.7, as did Ge₂Sb₂Te₅, the best-measured film, while one laboratory's films and two Te-rich glasses mostly read high. It followed the changes among bulk Ge–Ga–Se glasses, but among like tellurides it did worse than assuming none. Other temperatures are unchecked, and many such glasses soften or crystallise below 600 K.", "at_300_k_w_per_m_k": 0.157, "along_x_y_and_z_at_300_k_w_per_m_k": [0.167, 0.148, 0.157], "by_temperature_w_per_m_k": {"100 K": 0.14, "150 K": 0.15, "200 K": 0.154, "250 K": 0.156, "300 K": 0.157, "400 K": 0.158, "500 K": 0.159, "600 K": 0.159}}, "run_times": ["r²SCAN+rVV10 relaxation, perturbation theory and Allen–Feldman sums in our DFT code (100 atoms): 1,061 s on 16 vCPUs (AMD EPYC)."]}